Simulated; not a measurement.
{"formula": "K2HfBr6", "space_group": "Fm-3m", "property": "spin–orbit splittings at the band edges", "method": {"name": "r²SCAN with spin–orbit coupling", "program": "dft", "known_error": "In our tests on 11 semiconductors with no atom heavier than tellurium, r²SCAN's split-off energies were typically 5% under the measured ones (in Carrier and Wei, arXiv:cond-mat/0403409), while its gaps are usually too narrow, and its spin splittings have had only one test against measurement (Sakano et al., arXiv:1205.3005)."}, "notes": ["The bands, and so the gap, were made self-consistent with spin–orbit coupling, with no atom moved.", "The crystal has an inversion, which with time reversal keeps every level twofold, so no band's spins are split.", "The remaining notes are on the crystal's structure and ground state.", "The gap of a halide in r²SCAN+rVV10 is typically 25 to 35% too narrow, by our tests.", "With spin–orbit coupling a gap in r²SCAN+rVV10 is usually too narrow, so it needn't be nearer the real one than the gap without."], "structure": {"cell": {"a": 10.475}, "sites": [["K", "8c", 0.25, 0.25, 0.25], ["Hf", "4a", 0, 0, 0], ["Br", "24e", 0.2483, 0, 0]], "relaxed_in": "r²SCAN+rVV10", "starting_structure": "a calculated one from the Alexandria database"}, "values": {"r²SCAN_gap_without_the_coupling_eV": 3.47, "r²SCAN_gap_with_the_coupling_eV": 3.3, "valence_top_at": "Γ", "conduction_bottom_at": "Γ", "valence_spin_splitting_meV": 0, "valence_spin_splitting_coefficient_α_eV_Å": 0, "conduction_split_off_energy_eV": 0.29, "conduction_spin_splitting_meV": 0, "conduction_spin_splitting_coefficient_α_eV_Å": 0}, "ground_state": {"method": "r²SCAN+rVV10", "program": "dft", "energy_above_hull_meV_per_atom": 17, "magnetic_order": "none"}, "notes_on_the_results": {"notes": ["Without the coupling, the valence edge at Γ is a threefold level. With it, the second pair of levels there lies under 1 meV lower than the first, and the third 201 meV lower. The closest fit to one threefold level has a split-off energy of 201 meV. That doesn't count as a value, since without the coupling another level lies only 294 meV beyond it, and may be among those pairs.", "Without the coupling, the conduction edge at Γ is a threefold level. With it, the edge there is fourfold, counting spins, and a twofold level lies 293 meV higher, which is the split-off energy.", "The remaining notes are on the crystal's structure and ground state.", "The crystal lies 17 meV per atom above another structure of this formula, one from Alexandria in space group P2_1/c."]}, "run_times": {"this_property": ["r²SCAN single point, 2 runs (9 atoms): 6 s (3×3×3 k-mesh) and 7 s (5×5×5 k-mesh) on 4 vCPUs (Intel Xeon).", "r²SCAN single point with band energies, 2 runs (9 atoms, 3×3×3 k-mesh): 6 s (bands at 2 k-points) and 10 s (bands at 20 k-points) on 4 vCPUs (Intel Xeon).", "r²SCAN+SOC single point with band energies (9 atoms, 3×3×3 k-mesh, with a search for the band edges over many further k-points): 8 s on 16 vCPUs (Intel Xeon).", "Together these used 4.1 vCPU-minutes."]}}